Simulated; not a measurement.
{"guest": "Pd", "face": "C54-TiSi₂(111)", "about": "Pd in place of Ti, from the face inwards. That bears on whether it gathers at the face of a growing film of TiSi2, or is buried in it. The face was cut from the crystal with a = 4.81, b = 8.27, c = 8.54 Å, with Si outermost.", "method": "Plane-wave PAW DFT in VASP 6.6.1, with its usual datasets at 450 eV. rev-vdW-DF2 made the structures, from the proposals of the learned potential PET-MAD. RPBE, BEEF-vdW and r²SCAN+rVV10 are single points on those, with all lengths scaled to each one's own lattice. The face is an ideal one, in a small cell with no other defect, and energies are electronic unless they say otherwise. The slab is Ti18Si36, 10.6 Å thick with its lowest 15 atoms held, in a cell of 0.68 nm² by 24.4 Å. Its k-mesh is 3×2 shifted for structures and 5×4 shifted for energies, which are extrapolated from a Gaussian smearing of 0.2 eV, and have a dipole correction. The slab's runs have no spin, and each state was tested for a magnet from one start in rev-vdW-DF2. As the clean slab relaxed, an atom moved by 1.07 Å from the ideal cut. Against rev-vdW-DF2's, lengths are +0.7% in RPBE, -0.1% in BEEF-vdW, -0.4% in r²SCAN+rVV10. The guest is counted from solid Pd, and the atom that it replaces from solid Ti, which needn't be in equilibrium with this compound.", "search": "One Ti atom was replaced in each of 3 of its planes. At each site, PET-MAD relaxed 32 starts up to 1.5 Å off the site, and DFT the lowest one or two that stayed within 2.4 Å of it and left the other atoms on theirs. Any structure in which whole planes of the film had slid was set aside, even if lower, since these values are for the unfaulted film. The guest may be lower between the atoms, on top of the face, or where a neighbour has filled the site, none of which is sought here, and nor is any barrier.", "known_errors": ["Our check against measurements, mostly quoted ones, had only lone atoms in pure metals, with no halogen and only two on a lattice site. It added the interstitials' zero-point energies. For the deepest H's energy against the enthalpy of solution in the bulk, in 14 cases (H), rev-vdW-DF2 was off by a mean 0.11 eV (24% of their mean size), and by 21% in the changes between them, which met our mark. The first figure is 42% in RPBE, 52% in BEEF-vdW and 23% in r²SCAN+rVV10. For the face's state against the deepest, beside the enthalpy of segregation, in 15 cases (C, S, Si and H), rev-vdW-DF2 was off by a mean 0.29 eV (23% of their mean size), and by 56% in the changes between them, which missed our mark. The first figure is 25% in RPBE, 25% in BEEF-vdW and 30% in r²SCAN+rVV10. Those on a lattice site were off by 0.70 eV (50%) and 0.75 eV (79%), against measurements that we had marked beforehand as weak.", "In random samples, the differences between a case's states and tops moved by a mean 0.01 eV (1% of their mean size) and at most 0.10 eV, in 174 cases, with two more k-points each way in rev-vdW-DF2. Lone atoms' formation energies then moved by a mean 0.01 eV (1% of their mean size) and at most 0.14 eV, in 171 cases. The Bader charges' grid wasn't tested.", "Our DFT code, a second code with its own datasets, differed on the energies between states and tops by a mean 0.02 eV (1% of their mean size) and at most 0.14 eV, in 122 cases, and in r²SCAN+rVV10 by a mean 0.02 eV (1% of their mean size) and at most 0.15 eV, in 122 cases. It didn't repeat the formation energies.", "On lattice sites, a larger slab moved those differences in rev-vdW-DF2 by a mean 0.11 eV (13% of their mean size) and at most 0.53 eV, in 18 cases, and the formation energies by a mean 0.09 eV (5% of their mean size) and at most 0.59 eV, in 20 cases.", "Between the atoms, a larger slab moved those differences in rev-vdW-DF2 by a mean 0.08 eV (4% of their mean size) and at most 0.37 eV, in 9 cases, and the formation energies by a mean 0.05 eV (4% of their mean size) and at most 0.20 eV, in 9 cases.", "With three times the starts, on the same potential, 1 of 119 states and 1 of 15 tops were new or over 0.05 eV lower."], "sites": [{"site_under_the_outermost_atoms_Å": 1.0, "the_guest_lies": "in the site", "formation_energy_eV": {"rev-vdW-DF2": 0.57, "RPBE": 0.5, "BEEF-vdW": 0.63, "r²SCAN+rVV10": 0.67, "range": "0.17 eV, 29% of their mean size", "signs": "agree"}, "energy_over_that_at_4.7_Å_eV": {"rev-vdW-DF2": -1.06, "RPBE": -1.06, "BEEF-vdW": -1.07, "r²SCAN+rVV10": -1.14, "range": "0.08 eV, 7% of their mean size", "signs": "agree"}, "in_rev-vdW-DF2": {"move_off_the_site_Å": 0.21, "height_over_the_clean_face's_outermost_atoms_Å": -1.16, "nearest_neighbours_Å": {"Si": [2.47, 2.48, 2.52, 2.56, 2.63, 2.74, 2.74]}, "bader_charge_e": -0.75, "largest_move_of_a_film_atom_Å": 0.21, "it_and_its_neighbours_Å": "Pd 0.00 0.00 -1.16; Si -1.59 -1.82 -0.65; Si -0.97 -0.99 -3.22; Si -1.55 1.70 -0.14; Si 2.24 1.10 -0.60; Si 0.71 1.00 -3.49; Si 2.21 -1.10 -2.35; Si 2.18 -1.13 0.06"}}, {"site_under_the_outermost_atoms_Å": 1.8, "the_guest_lies": "in the site", "formation_energy_eV": {"rev-vdW-DF2": 1.22, "RPBE": 1.19, "BEEF-vdW": 1.29, "r²SCAN+rVV10": 1.43, "range": "0.24 eV, 19% of their mean size", "signs": "agree"}, "energy_over_that_at_4.7_Å_eV": {"rev-vdW-DF2": -0.41, "RPBE": -0.37, "BEEF-vdW": -0.4, "r²SCAN+rVV10": -0.38, "range": "0.04 eV, 10% of their mean size", "signs": "agree"}, "in_rev-vdW-DF2": {"move_off_the_site_Å": 0.35, "height_over_the_clean_face's_outermost_atoms_Å": -2.11, "nearest_neighbours_Å": {"Si": [2.47, 2.52, 2.57, 2.65, 2.72, 2.78, 2.79, 2.84]}, "bader_charge_e": -0.64, "largest_move_of_a_film_atom_Å": 0.29, "it_and_its_neighbours_Å": "Pd 0.00 0.00 -2.11; Si -0.06 -2.10 -3.41; Si 1.53 2.00 -2.32; Si -2.36 -0.98 -2.32; Si 0.74 0.90 -4.49; Si 2.30 -1.05 -3.12; Si -1.58 2.04 -3.15; Si 1.49 -1.77 -0.55; Si -2.14 1.05 -0.57"}}, {"site_under_the_outermost_atoms_Å": 4.7, "the_guest_lies": "in the site", "formation_energy_eV": {"rev-vdW-DF2": 1.64, "RPBE": 1.56, "BEEF-vdW": 1.7, "r²SCAN+rVV10": 1.81, "range": "0.25 eV, 15% of their mean size", "signs": "agree"}, "in_rev-vdW-DF2": {"move_off_the_site_Å": 0.1, "height_over_the_clean_face's_outermost_atoms_Å": -4.79, "nearest_neighbours_Å": {"Si": [2.53, 2.58, 2.59, 2.64, 2.76, 2.8, 2.82, 2.83, 2.84, 3.0]}, "bader_charge_e": -0.63, "largest_move_of_a_film_atom_Å": 0.16, "it_and_its_neighbours_Å": "Pd 0.00 0.00 -4.79; Si -0.83 -0.98 -6.96; Si 2.38 0.91 -4.36; Si -1.50 -2.07 -4.33; Si 0.09 2.09 -3.17; Si -0.64 -0.92 -2.26; Si 0.85 0.99 -7.26; Si 2.32 -1.07 -6.00; Si -1.54 2.03 -6.01; Si -2.26 1.04 -3.41; Si 1.65 -2.05 -3.34"}}], "run_times": ["rev-vdW-DF2 single points on a crystal at several volumes in VASP, 3 runs (1 to 6 atoms): 374 to 784 s each on 16 vCPUs (AMD EPYC).", "RPBE single points on a crystal at several volumes in VASP, 3 runs (1 to 6 atoms): 25 to 281 s each on 16 vCPUs (AMD EPYC).", "BEEF-vdW single points on a crystal at several volumes in VASP, 3 runs (1 to 6 atoms): 225 to 917 s each on 16 vCPUs (AMD EPYC, Intel Xeon).", "r²SCAN+rVV10 single points on a crystal at several volumes in VASP, 3 runs (1 to 6 atoms): 84 to 1,004 s each on 16 vCPUs (AMD EPYC).", "a search with the learned potential PET-MAD, 4 runs (54 atoms): 36 to 73 s each on 16 vCPUs (AMD EPYC, Intel Xeon).", "rev-vdW-DF2 relaxation of a slab in VASP, with the learned potential PET-MAD choosing the steps, 5 runs (54 atoms): 435 to 732 s each on 16 vCPUs (AMD EPYC, Intel Xeon).", "rev-vdW-DF2 single point on a slab in VASP, with Bader's charges by critic2, 4 runs (54 atoms): 530 to 864 s each on 16 vCPUs (AMD EPYC, Intel Xeon).", "RPBE, BEEF-vdW and r²SCAN+rVV10 single points on a slab in VASP, 4 runs (54 atoms): 1,650 to 3,581 s each on 16 vCPUs (AMD EPYC, Intel Xeon).", "rev-vdW-DF2 test for spin in VASP, 4 runs (54 atoms): 558 to 1,102 s each on 16 vCPUs (AMD EPYC)."]}